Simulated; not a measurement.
{"formula": "Cs2CuI2Cl4", "space_group": "I4/mmm", "property": "magnetic ground state among collinear orders", "method": {"name": "r²SCAN+rVV10", "program": "dft", "known_error": "On insulators without a U in our tests, it told rightly whether a magnet has a net moment or is an antiferromagnet in 124 of 135, missed measured ordered moments by 0.4 μB on average, and gave an order to 9 of 22 that really have none. Its competing phases and elements may have used any of our builds. Put on one zero, their energies agreed within 0.13 meV per atom in nine of ten, but about one magnetic run in fifty ended in another state."}, "notes": ["The moments are spins alone, and a site's is that within a sphere whose radius is about 0.4 of its atom's shortest bond.", "The values with spin–orbit coupling rest on a further run, with no atom moved and the spins started along c. All the others leave it out.", "Without a U, the gap in r²SCAN+rVV10 of a compound with moments on an open d shell can be several times too narrow."], "caution": "Some of these results are doubtful; see the notes after them.", "structure": {"cell": {"a": 8.06, "c": 8.883}, "sites": [["Cs", "4d", 0, 0.5, 0.25], ["Cu", "2a", 0, 0, 0], ["I", "4e", 0, 0, 0.3463], ["Cl", "8h", 0.1986, 0.1986, 0]], "relaxed_in": "r²SCAN+rVV10", "starting_structure": "a calculated one from the Alexandria database"}, "values": {"magnetic_order": "ferromagnetic", "kind_of_order_is_decided_in_this_method": false, "net_moment_μB_per_formula_unit": 1.0, "magnetisation_T": 0.04, "site_moments_μB": {"Cu": 0.52, "Cl": 0.1}, "with_spin_orbit": {"sizes_of_spin_moments_μB": {"Cu": 0.52}, "net_spin_moment_μB_per_formula_unit": 1.0}, "without_it_on_the_same_k_points": {"sizes_of_spin_moments_μB": {"Cu": 0.52}, "net_spin_moment_μB_per_formula_unit": 1.0}, "list_of_orders": [{"order": "spins opposed in all of the Cu–Cu pairs at 7.23 Å", "energy_meV_per_magnetic_atom": -0.1}, {"order": "spins opposed in half of the Cu–Cu pairs at 7.23 Å", "energy_meV_per_magnetic_atom": 0.0}, {"order": "parallel spins", "energy_meV_per_magnetic_atom": 0}, {"order": "no moments", "energy_meV_per_magnetic_atom": 255}]}, "ground_state": {"method": "r²SCAN+rVV10", "program": "dft", "energy_above_hull_meV_per_atom": 37}, "notes_on_the_results": {"notes": ["By their coarse meshes of k-points, the list's energies can be several meV off.", "The magnetic order is undecided, since the lowest states are too close to rank with confidence. One of them has opposed spins and no net moment, and the values are for another. The spins lie 7.2 Å or more apart and hardly couple, so they would be paramagnetic at all but the lowest temperatures.", "No state is clearly lower than this one, of those found from four collinear starts. The list's distances and energies, per Cu, are from rougher runs with fewer k-points, on the structure relaxed from parallel spins. With the full k-points, and relaxed only where that promised a gain, the best other state lies 0.1 meV per Cu lower. That is so slight that parallel spins are shown by convention. In the list, the state at +255 is a metal."]}}